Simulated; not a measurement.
{"formula": "Rb2Te3", "space_group": "Pnma", "property": "band gap under pressure", "method": {"name": "r²SCAN+rVV10, from cells of slightly less and more volume with the shape and atoms relaxed, at 0 K", "program": "dft", "known_error": "In our tests of r²SCAN on nine mostly stiff crystals without moments, the gap's dE/d ln V was on average 1.0 eV from the measured one and its dE/dP 7 meV per GPa, though a soft crystal's error per GPa can be many times that."}, "notes": ["The slopes leave out spin–orbit coupling, which can change them.", "The remaining notes are on the crystal's structure and ground state.", "Without spin–orbit coupling, a narrow gap in r²SCAN+rVV10 of a compound of Sb, Te, Hg or Tl can be too wide as well as too narrow."], "caution": "Some of these results are doubtful; see the notes after them.", "values": {"gap_slope_with_pressure_meV_per_GPa": 96.8, "gap_slope_with_log_volume_eV": -1.44, "least_direct_gap_slope_with_log_volume_eV": null, "hydrostatic_bulk_modulus_GPa": 14.8}, "structure": {"cell": {"a": 16.203, "b": 10.618, "c": 4.646}, "sites": [["Rb", "8d", 0.1234, 0.0314, 0.2188], ["Te", "4c", 0.0139, 0.25, 0.7024], ["Te", "4c", 0.2413, 0.25, 0.7822], ["Te", "4c", 0.376, 0.25, 0.1744]], "relaxed_in": "r²SCAN+rVV10", "starting_structure": "a measured one from the Crystallography Open Database"}, "ground_state": {"method": "r²SCAN+rVV10", "program": "dft", "energy_above_hull_meV_per_atom": 0, "band_gap_eV": 0.93, "band_gap_with_spin_orbit_eV": 0.92, "magnetic_order": "none"}, "notes_on_the_results": {"notes": ["With 2% less and more volume (steps of 0.02 in ln V), and the shape and atoms relaxed, the pressure changes by +0.31 and −0.28 GPa, which is a bulk modulus of 14.8 GPa. Each 1% of volume changes a by 0.01%, b by 0.24% and c by 0.75%.", "The r²SCAN+rVV10 gap changes by +31 meV when squeezed and by −26 meV when stretched, so dE/d ln V is −1.44 eV and dE/dP is 96.8 meV per GPa.", "The least direct gap changes by −8 meV when squeezed and by −51 meV when stretched. Those make no single slope. The squeezed side alone gives a dE/d ln V of 0.40 eV and the stretched side −2.53, and neither counts as a result."]}, "run_times": {"this_property": ["r²SCAN+rVV10 relaxation in a fixed cell, 8 runs (20 atoms, 48 k-points): from 19 s to 38 s (both of those: 4 steps) on 16 vCPUs (AMD EPYC), summing to 3.6 min.", "r²SCAN+rVV10 single point with band energies, 3 runs (20 atoms, 36 k-points, bands at 52 k-points): 25 to 26 s each on 16 vCPUs (AMD EPYC), summing to 76 s.", "Together these used 78 vCPU-minutes."]}}